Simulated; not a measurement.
{"formula": "BaIr2GeP", "space_group": "I4mm", "property": "plasma frequency and Fermi velocity", "method": {"name": "r²SCAN", "program": "The DFT code and BoltzTraP2 26.3.1", "known_error": "In our tests on 28 metals, its plasma frequencies missed the measured ones by 13% in the median and were mostly too high, most of all in the magnets Fe and FeSn, at 1.7 and 2.6 times the measured."}, "notes": ["BoltzTraP2 interpolated the bands from 180 irreducible k-points. The sums over the Fermi surface are at 300 K, without spin–orbit coupling. The plasma frequency is Drude's, unscreened. All electrons are taken to have one mean free path λ, which isn't calculated. Correlations that make electrons heavier are left out."], "structure": {"cell": {"a": 4.036, "c": 12.884}, "sites": [["Ba", "2a", 0, 0, 0], ["Ir", "4b", 0, 0.5, 0.2365], ["Ge", "2a", 0, 0, 0.3484], ["P", "2a", 0, 0, 0.6475]], "relaxed_in": "r²SCAN", "starting_structure": "a calculated one from the Open Quantum Materials Database"}, "values": {"plasma_frequency_eV": 3.64, "rms_fermi_velocity_1e5_m_per_s": 5.28, "resistivity_times_mean_free_path_1e-16_ohm_m2": 21.4, "lowest_plasma_frequency_eV": 2.8, "highest_plasma_frequency_eV": 4.0, "resistivity_times_mean_free_path_along_best_axis_1e-16_ohm_m2": 18.2, "resistivity_times_mean_free_path_along_worst_axis_1e-16_ohm_m2": 33.0}, "ground_state": {"method": "r²SCAN", "program": "dft", "energy_above_hull_meV_per_atom": 0, "magnetic_order": "none"}, "notes_on_the_results": {"notes": ["The plasma frequency is 4.00 eV in the ab plane and 2.80 along c, with a root mean square of 3.64. On their own k-mesh, these sums have 0.38 states per eV and atom at the Fermi level.", "The resistivity times λ is 18.2 × 10⁻¹⁶ Ω m² in the ab plane and 33.0 along c, with a harmonic mean of 21.4."]}, "run_times": {"this_property": ["r²SCAN single point with band energies, 3 runs (5 atoms, 400 k-points): from 17 s (bands at 87 k-points) to 34 s (bands at 320 k-points) on 4 vCPUs (AMD EPYC), summing to 74 s.", "BoltzTraP2, band interpolation and Boltzmann transport, 2 runs (5 atoms, 4 bands): 6 s (87 irreducible k-points) and 10 s (180 irreducible k-points) on 4 vCPUs (AMD EPYC).", "Together these used 6.0 vCPU-minutes."]}}